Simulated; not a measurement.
{"formula": "Cs2CePu2Se6", "space_group": "C2/m", "property": "magnetic ordering temperature, exchange couplings and magnons", "method": {"name": "r²SCAN linear response, with a classical Monte Carlo", "program": "The DFT code and UppASD 6.0.2", "known_error": "Our tests had too few crystals with such spins to give its error."}, "notes": ["These values belong to the calculated collinear order, which may well not be the real one, and another order would have others.", "Because of the f moments of Ce and Pu, none of the figures below is given as a value.", "The spins are turned slightly, with all the electrons free to relax, and the energy is mapped on E = −Σ J e·e over pairs of unit vectors, so a positive J favours parallel spins.", "The response is on a k-mesh of 80 points, with 122 empty bands and a smearing of 0.05 eV.", "The Curie–Weiss temperature is much rougher than an ordering temperature, and can have the wrong sign where couplings compete.", "The remaining notes are on the crystal's structure and ground state.", "r²SCAN leaves the 4f electron of trivalent Ce at the Fermi level, which can make an insulator a metal. A partly filled 4f shell has several states in r²SCAN, and a calculation can end in one that is up to 0.1 eV per atom above the lowest.", "A partly filled 5f shell has several states in r²SCAN, and a calculation can end in one that is up to 0.1 eV per atom above the lowest, with another gap and another ranking of the magnetic orders.", "r²SCAN puts the filled 5f levels of plutonium too high and the empty ones too low, so the real gap may be much wider than r²SCAN's.", "The ground state's two gaps alone don't show whether spin–orbit coupling has inverted the bands.", "With spin–orbit coupling a gap in r²SCAN+rVV10 is usually too narrow, unless the bands are inverted, so it needn't be nearer the real one than the gap without.", "r²SCAN+rVV10 can choose the wrong magnetic order, or give one to a crystal that really has none."], "caution": "Some of these results are doubtful; see the notes after them.", "structure": {"cell": {"a": 7.345, "b": 12.799, "c": 8.782, "beta": 106.36}, "sites": [["Cs", "4g", 0, 0.1675, 0], ["Ce", "2c", 0, 0, 0.5], ["Pu", "4h", 0, 0.3337, 0.5], ["Se", "4i", 0.2687, 0, 0.3159], ["Se", "8j", 0.2262, 0.1651, 0.6835]], "relaxed_in": "r²SCAN+rVV10", "starting_structure": "a calculated one from the Alexandria database"}, "values": {"curie_temperature_K": null}, "ground_state": {"method": "r²SCAN+rVV10", "program": "dft", "energy_above_hull_meV_per_atom": 19, "magnetic_order": "ferromagnetic", "kind_of_order_is_decided_in_this_method": false}, "notes_on_the_results": {"notes": ["In this calculation it is an insulator, with a gap of 0.28 eV. That is judged on a k-mesh, between whose points so narrow a gap may close. Its spins are Ce 0.33 and Pu 4.84 μB, with what they induce around them. Spin–orbit coupling is left out, and the functional describes the f moments of Ce and Pu badly, so what follows may be far from the truth.", "The chief couplings in meV, each with the first atom's number of such neighbours: Ce–Pu +14.6 (4 at 4.24 Å), +12.1 (2 at 4.27 Å), +0.9 (4 at 8.50 Å); Pu–Pu +7.7 (3 at 4.25 Å), −1.0 (2 at 7.34 Å), −1.0 (4 at 7.38 Å).", "All of one atom's couplings add up to: Ce +84.9, Pu +61.2 meV. The model fades them out between 7 and 14 Å, and each sum is of the faded ones, though the chief couplings are given whole.", "In the model this order is stable against every small turn, so no spiral, canting or other order lies lower.", "In a classical Monte Carlo (UppASD) it orders at 125 K, against 271 K in mean field. In one direction its order has next to no stiffness, since its layers or chains are hardly coupled or since couplings cancel, and a lone layer or chain of such spins never quite orders. So the Monte Carlo's figure is only an estimate: the temperature at which the order spreads across the finite sample that was simulated, or across one of its layers. Whether and where the real crystal orders would depend on its anisotropy and on quantum fluctuations, which are left out. The Curie–Weiss temperature is +91 K for these classical spins.", "Magnons, by UppASD's linear spin-wave theory without anisotropy: their band is 547 meV wide, and the stiffness D of ħω = Dq² is 23 meV Å², the geometric mean of three principal values that run from 0.38 to 200. That is an exchange stiffness A of 0.24 pJ/m.", "With the same couplings, quantum spins that all had one S would have mean-field and Curie–Weiss temperatures (S + 1)/S times as large as these classical ones. But the model's moments differ in size, and if the real spins do too, no such factor holds.", "The remaining notes are on the crystal's structure and ground state.", "The ground state's moments on plutonium are the spins alone, without the orbital moments that spin–orbit coupling brings. The real moments on plutonium, and their order, may be quite different, or they may vanish.", "The magnetic order is undecided, since the states that were compared may fill their orbitals differently."]}, "run_times": {"this_property": ["r²SCAN single point (11 atoms, 45 k-points, spin-polarised, light settings): 2.0 min on 4 vCPUs (Intel Xeon).", "r²SCAN single point with exchange couplings (11 atoms, 80 k-points, spin-polarised): 11 min on 32 vCPUs (Intel Xeon).", "UppASD, classical Heisenberg Monte Carlo temperature scan with the model's ground state and spin waves (3 spins and 135 couplings per cell, supercells of some thousands of spins): 51 s on 16 vCPUs (AMD EPYC).", "Together these used 6.4 vCPU-hours."]}}